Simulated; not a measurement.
{"formula": "LuNiC2", "space_group": "Amm2", "property": "sound speeds, the Debye temperature, and rough estimates of the thermal conductivity", "method": {"name": "Christoffel's equation for sound, starting from the crystal as relaxed in r²SCAN+D4", "program": "dft", "run_in": "r²SCAN+D4", "by_quantity": ["Debye temperature, longitudinal speed of sound, transverse speed of sound: r²SCAN+D4, from the elastic constants"], "in_general": "The elastic constants, from strained cells in the ground state's own method, give the speeds and the Debye temperature. Cahill's model gives the conductivity of a glass, and Slack's formula a rough one for the crystal, with no scattering calculated and the anharmonicity guessed from Poisson's ratio. In our test on 51 measured crystals, with r²SCAN's elastic constants, Slack's was typically off by a factor of 2.6, either way. The ground state's own program gives the stresses. Our own scripts fit the elastic constants to them, and apply the published formulas."}, "values": {"longitudinal_sound_speed_of_a_polycrystal_in_km/s": 5.92, "shear_sound_speed_of_a_polycrystal_in_km/s": 3.45, "Debye_mean_of_the_sound_speeds_in_km/s": 3.78, "highest_sound_speed_in_any_direction_in_km/s": 6.96, "lowest_sound_speed_in_any_direction_in_km/s": 3.1, "acoustic_impedance_of_a_polycrystal_in_MRayl": 55.9, "Debye_temperature_from_the_elastic_constants_in_K": 502, "least_lattice_thermal_conductivity_at_300_K_by_Cahill's_model_in_W/(m_K)": 1.19, "lattice_thermal_conductivity_at_300_K_by_Slack's_formula_in_W/(m_K)": null}, "structure": {"cell": {"a": 3.446, "b": 4.449, "c": 5.909}, "sites": [["Lu", "2a", 0, 0, 0], ["Ni", "2b", 0.5, 0, 0.3911], ["C", "4e", 0.5, 0.1542, 0.7003]], "relaxed_in": "r²SCAN+D4", "starting_structure": "a calculated one from the Materials Project"}, "notes_on_the_results": {"notes": ["Sound, from the elastic constants by the DFT code's r²SCAN+D4: in a polycrystal 5.92 km/s lengthwise and 3.45 in shear, from a bulk modulus of 182 GPa, a shear modulus of 112 GPa and a density of 9.45 g/cm³. Its acoustic impedance is 55.9 MRayl.", "The three waves' speeds in km/s are 5.04, 3.19 and 3.10 along a; 6.87, 3.97 and 3.10 along b; 6.33, 3.97 and 3.19 along c. Over all directions they range from 3.10 to 6.96.", "Debye temperature: 502 K, from a mean speed of 3.78 km/s, which is over the single crystal's directions and weights the slowest waves most.", "Cahill's model gives 1.19 W/(m K) at 300 K for the conductivity that its lattice would have as a glass, which is roughly the least that it could have.", "In r²SCAN+D4 it is a metal, whose electrons carry and scatter heat, so Slack's estimate is left out.", "A scan of these strained cells with the program dftd4 found no sharp step in D4."]}, "run_times": {"this_calculation": ["r²SCAN+D4 relaxation in a fixed cell for the elastic constants, 7 runs (4 atoms, 8,400 k-points): from 57 s (2 steps) to 6.0 min (6 steps) on 16 vCPUs, summing to 23 min.", "dftd4, D4 dispersion coefficients under strain (4 atoms): 1 s on 4 vCPUs (AMD EPYC).", "Together these used 6.2 vCPU-hours."]}}